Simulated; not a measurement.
{"formula": "K2ZrSnSe4", "space_group": "P2/m", "property": "band gap", "method": {"name": "HSE06, without phonons or spin–orbit coupling, but for the values that name the coupling", "program": "dft", "known_error": "In our tests on 27 semiconductors to which it gave under 1 eV, HSE06 missed the measured gap by 0.2 eV on average."}, "notes": ["The change that spin–orbit coupling makes to the gap is from HSE06 made self-consistent with it.", "Coordinates of k are in the reciprocal axes of the conventional cell."], "caution": "The crystal's structure or ground state is in some doubt; see the notes after the results.", "values": {"band_gap_eV": 0.31, "gap_type": "indirect", "valence_top_at": "zone-boundary point k = (0.5, 0, 0)", "conduction_bottom_at": "Γ", "least_direct_gap_eV": 0.48, "least_direct_gap_at": "zone-boundary point k = (0.5, 0, 0)", "band_gap_with_spin_orbit_eV": 0.29, "least_direct_gap_with_spin_orbit_eV": 0.47}, "structure": {"cell": {"a": 7.337, "b": 4.08, "c": 7.756, "beta": 106.75}, "sites": [["K", "1a", 0, 0, 0], ["K", "1e", 0.5, 0.5, 0], ["Zr", "1f", 0, 0.5, 0.5], ["Sn", "1g", 0.5, 0, 0.5], ["Se", "2m", 0.2154, 0, 0.6993], ["Se", "2n", 0.2396, 0.5, 0.2952]], "relaxed_in": "r²SCAN+rVV10", "starting_structure": "a calculated one from the Alexandria database"}, "ground_state": {"method": "r²SCAN+rVV10", "program": "dft", "energy_above_hull_meV_per_atom": 1, "band_gap_eV": 0.0, "band_gap_with_spin_orbit_eV": 0.0, "magnetic_order": "none"}, "notes_on_the_results": {"notes": ["The remaining notes are on the crystal's structure and ground state.", "The ground state's bands, in r²SCAN+rVV10, touch or overlap only slightly, and that functional can close a real gap."]}, "run_times": {"this_property": ["HSE06 single point with band energies, 4 runs (8 atoms): from 12 s (45 k-points, bands at 7 k-points) to 32 s (45 k-points, bands at 8 k-points) on 16 vCPUs, summing to 1.8 min.", "HSE06+SOC single point with band energies, 2 runs (8 atoms, 45 k-points): 95 s (bands at 1 k-point) and 3.0 min (bands at 7 k-points) on 16 vCPUs.", "Together these used 1.7 vCPU-hours."]}}